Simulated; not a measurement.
{"material": "amorphous Ta₇₅Ga₂₅ oxide", "family": "optical oxide films and glasses", "design": {"base": "Ta", "second": "Ga", "second_percent": 25, "third": null, "third_percent": 0, "fourth": null, "fourth_percent": 0}, "nominal_atomic_percent": {"Ga": 7.69, "O": 69.23, "Ta": 23.08}, "method": "One cell of this glass, which learned potentials quenched from the melt and DFT then relaxed. One cell's values scatter about the glass's. Springs kept the hot anions from pairing. So fast a quench leaves more disorder than a real glass has, and the composition may really crystallise or unmix. VASP then calculated the cells in r²SCAN+rVV10 at one k-point, without spin. A cell counts as relaxed if no force is over 0.15 eV/Å. A learned potential proposes how the ions follow a strain or a field, and directions in which it slides are pinned. That can leave one cell's modulus a fifth too high. The moduli are Voigt's averages, an upper bound. Neighbours are counted within 1.32 times the cation's usual distance to its three nearest anions, and their means are over the cations. The mean bond length averages each kind of bond's median. The formation energy is from the elements' crystals and molecules, whose runs had their own cutoff and k-meshes, with no correction. The electrons' responses are plain r²SCAN's. The spectrum is of independent electrons on a finer mesh, with the empty bands raised by HSE06's shift. Tauc's line is fitted where α is 30,000 to 200,000 per cm, and no gap is given where it ends well below the cells' lowest transitions. The index is at 633 nm, from ε∞ in a finite field, with that spectrum's dispersion.", "check_against_measurements": {"summary": "Against measurements on dense films and bulk glasses of oxides and oxynitrides, this method's mean error, and its root-mean-square error in a change, were: density 1% low and 5% (45 cases); Young's modulus 18% low and 21% (29 cases); index 1% high and 3% (34 cases); dielectric constant κ 3% low and 37% (76 cases); Tauc gap 13% low and 23% (31 cases, and 1 with no value). Over amorphous materials of all sorts, they were 1% high and 2% for 50 bond lengths, and 1% high and 13% for 53 coordination numbers. No formation energy or thermal conductivity was compared.", "properties": {"density": {"bar": "met", "least_change_taken_as_resolved": "12%"}, "Young's modulus": {"bar": "missed, with an error in a change of 21% (23% among films), against a bar of 11% and 64% for predicting no change", "least_change_taken_as_resolved": "26%"}, "refractive index": {"bar": "missed, with an error in a change of 4.1% among films, against a bar of 3.5% and 19% for predicting no change", "least_change_taken_as_resolved": "7%"}, "dielectric constant κ": {"bar": "missed, with an error in a change of 37% (45% among films), against a bar of 15% and 90% for predicting no change", "least_change_taken_as_resolved": "57%"}, "Tauc gap": {"bar": "missed, with an error in a change of 23%, against a bar of 9% and 39% for predicting no change", "least_change_taken_as_resolved": "26%"}, "mean bond length": {"bar": "missed, with an error in a change of 2.7% among films, against a bar of 2% and 22% for predicting no change", "least_change_taken_as_resolved": "4%"}, "mean coordination number": {"bar": "missed, with an error in a change of 13% (15% among films), against a bar of 10% and 69% for predicting no change", "least_change_taken_as_resolved": "17%"}}}, "atoms_in_the_cell": {"Ga": 8, "O": 72, "Ta": 24}, "density_g_per_cm3": 7.006, "youngs_modulus_gpa": 81.319, "mean_coordination": 5.312, "mean_bond_length_angstrom": 1.943, "formation_energy_ev_per_atom": -2.806, "static_dielectric_constant": 14.276, "refractive_index": 2.019, "tauc_gap_ev": 4.882, "bulk_modulus_gpa": 46.436, "shear_modulus_gpa": 33.655, "electronic_dielectric_constant": 3.926, "hse06_gap_between_levels_at_gamma_ev": 4.853, "failures": [], "structure_from_the_learned_potential": {"cubic_cell_side_angstrom": 11.332, "positions_angstrom": {"Ga": [[5.672, 0.895, 7.417], [4.036, 0.215, 5.139], [7.647, 1.546, 10.368], [7.018, 4.182, 0.327], [6.656, 10.004, 10.158], [2.116, 4.908, 5.425], [7.287, 5.652, 6.273], [1.323, 3.675, 10.255]], "O": [[9.883, 0.592, 0.948], [0.442, 7.913, 9.946], [2.511, 10.08, 2.784], [3.586, 8.09, 4.001], [5.43, 7.656, 2.383], [0.527, 10.009, 0.696], [0.907, 0.78, 2.325], [5.205, 10.585, 4.126], [7.683, 9.542, 3.165], [0.765, 2.74, 8.759], [10.193, 10.335, 2.971], [0.905, 5.508, 10.104], [2.426, 9.152, 9.75], [5.001, 1.652, 0.05], [9.326, 2.105, 9.878], [9.86, 0.724, 7.676], [0.309, 8.042, 5.309], [3.859, 8.084, 7.451], [1.787, 10.324, 7.709], [2.333, 0.676, 4.849], [4.422, 5.527, 5.509], [5.966, 8.253, 5.22], [7.953, 9.67, 8.855], [4.541, 1.756, 8.637], [3.037, 3.551, 10.831], [2.37, 3.369, 2.187], [6.999, 11.223, 6.21], [7.217, 0.798, 8.484], [9.247, 2.612, 3.644], [0.138, 11.281, 9.889], [8.658, 9.505, 5.948], [6.392, 3.957, 6.23], [7.587, 5.706, 11.019], [9.496, 7.292, 4.464], [4.357, 10.875, 6.876], [0.379, 2.642, 0.112], [10.415, 9.423, 7.788], [3.037, 3.374, 4.84], [0.464, 7.942, 2.521], [9.964, 2.958, 6.527], [8.937, 9.188, 0.587], [9.989, 4.504, 8.732], [7.706, 4.52, 2.264], [6.039, 2.947, 3.579], [1.916, 5.963, 3.907], [3.025, 8.26, 0.791], [7.419, 11.26, 11.26], [6.837, 6.162, 4.367], [8.345, 7.08, 1.865], [4.889, 10.311, 1.285], [5.004, 10.199, 9.383], [0.456, 2.778, 4.256], [9.331, 7.209, 9.904], [4.447, 5.229, 2.962], [2.434, 5.913, 0.781], [7.516, 0.642, 2.6], [4.968, 1.77, 5.827], [7.774, 2.552, 0.798], [0.173, 5.131, 5.489], [2.513, 5.447, 7.099], [6.667, 3.143, 9.97], [3.454, 6.684, 9.559], [11.133, 6.947, 7.531], [8.632, 6.795, 6.905], [5.163, 4.276, 0.464], [3.785, 1.359, 2.738], [5.994, 6.345, 7.398], [8.656, 4.809, 5.089], [10.349, 5.287, 3.173], [6.514, 8.325, 10.882], [2.346, 0.567, 0.119], [4.552, 4.515, 8.709]], "Ta": [[1.94, 1.956, 3.536], [0.627, 9.84, 2.456], [3.937, 0.6, 1.065], [7.677, 2.483, 2.707], [0.339, 0.827, 0.361], [8.691, 10.612, 1.743], [2.175, 7.266, 10.678], [3.982, 8.913, 2.227], [10.252, 3.778, 4.921], [3.626, 9.706, 8.239], [6.815, 9.801, 4.768], [10.295, 2.54, 8.388], [9.907, 7.974, 6.294], [0.224, 6.713, 3.955], [10.677, 6.195, 9.116], [8.466, 5.939, 3.309], [5.05, 3.53, 5.061], [3.529, 4.585, 1.424], [0.561, 9.733, 8.983], [8.491, 10.796, 7.515], [4.967, 6.822, 4.093], [4.181, 6.111, 7.724], [4.747, 3.076, 9.885], [8.07, 7.467, 11.321]]}}, "structure_relaxed_by_dft": {"cubic_cell_side_angstrom": 11.278, "positions_angstrom": {"Ga": [[5.634, 0.946, 7.307], [4.062, 0.222, 5.03], [7.613, 1.508, 10.312], [6.996, 4.122, 0.384], [6.543, 9.948, 10.109], [2.104, 4.911, 5.495], [7.25, 5.626, 6.241], [1.322, 3.678, 10.214]], "O": [[9.819, 0.578, 0.942], [0.39, 7.897, 9.969], [2.678, 10.219, 2.47], [3.604, 8.213, 3.925], [5.28, 7.361, 2.298], [0.528, 9.979, 0.692], [0.852, 0.801, 2.343], [5.232, 10.553, 3.989], [7.639, 9.369, 3.069], [0.824, 2.712, 8.71], [10.17, 10.217, 2.915], [0.945, 5.522, 10.109], [2.364, 9.092, 9.641], [4.914, 1.534, 0.033], [9.299, 2.083, 9.842], [9.811, 0.727, 7.613], [0.333, 8.068, 5.267], [3.797, 8.03, 7.369], [1.727, 10.317, 7.654], [2.325, 0.547, 4.728], [4.311, 5.578, 5.558], [5.912, 8.248, 5.16], [7.839, 9.604, 8.793], [4.507, 1.765, 8.556], [3.011, 3.518, 10.888], [2.173, 3.424, 2.252], [6.98, 11.201, 6.128], [7.166, 0.793, 8.428], [9.301, 2.587, 3.63], [0.109, 11.271, 9.84], [8.604, 9.458, 5.877], [6.266, 3.978, 6.133], [7.479, 5.647, 10.927], [9.492, 7.26, 4.417], [4.355, 10.82, 6.77], [0.317, 2.698, 0.13], [10.296, 9.405, 7.752], [2.958, 3.339, 4.874], [0.635, 7.954, 2.52], [9.808, 3.027, 6.559], [8.931, 9.075, 0.515], [10.035, 4.484, 8.748], [7.743, 4.451, 2.25], [6.096, 2.849, 3.551], [1.998, 6.002, 3.971], [3.049, 8.29, 0.708], [7.405, 11.157, 11.214], [6.762, 6.161, 4.315], [8.266, 7.005, 1.802], [5.015, 10.266, 1.216], [4.902, 10.161, 9.326], [0.432, 2.643, 4.497], [9.225, 7.156, 9.784], [4.452, 4.951, 3.169], [2.538, 5.93, 0.862], [7.566, 0.545, 2.707], [4.918, 1.789, 5.696], [7.734, 2.449, 0.803], [0.176, 5.149, 5.471], [2.467, 5.359, 7.208], [6.619, 3.098, 9.951], [3.48, 6.692, 9.538], [11.145, 6.985, 7.502], [8.635, 6.745, 6.869], [5.143, 4.165, 0.574], [3.766, 1.512, 2.718], [5.988, 6.341, 7.389], [8.565, 4.786, 5.045], [10.329, 5.267, 3.172], [6.386, 8.28, 10.875], [2.297, 0.62, 0.13], [4.538, 4.511, 8.768]], "Ta": [[1.886, 1.978, 3.585], [0.712, 9.875, 2.447], [3.862, 0.535, 1.141], [7.715, 2.402, 2.707], [0.319, 0.876, 0.35], [8.66, 10.495, 1.685], [2.17, 7.238, 10.64], [4.09, 8.872, 2.116], [10.195, 3.779, 4.924], [3.566, 9.676, 8.127], [6.825, 9.772, 4.68], [10.281, 2.519, 8.36], [9.888, 7.957, 6.261], [0.271, 6.716, 3.925], [10.656, 6.21, 9.083], [8.423, 5.922, 3.286], [4.979, 3.577, 4.895], [3.496, 4.507, 1.503], [0.526, 9.7, 8.955], [8.434, 10.738, 7.468], [4.879, 6.827, 4.132], [4.171, 6.067, 7.726], [4.708, 3.013, 9.891], [7.97, 7.41, 11.213]]}}, "run_times": ["melt and quench on the learned potential PET-MAD-S 1.6 (with VASP's single points, to correct its pressure), 6 runs (104 atoms): 10,879 to 11,952 s each on 4 vCPUs (AMD EPYC).", "r²SCAN+rVV10 relaxation in VASP, 6 runs (104 atoms): 1,094 to 8,450 s each on 16 vCPUs (AMD EPYC, Intel Xeon).", "r²SCAN response to a field in VASP, 4 runs (104 atoms): 1,644 to 2,389 s each on 16 vCPUs (AMD EPYC, Intel Xeon).", "r²SCAN+rVV10 force constants in VASP, 4 runs (104 atoms): 1,103 to 1,716 s each on 16 vCPUs (AMD EPYC).", "r²SCAN+rVV10 elastic constants in VASP, 6 runs (104 atoms): 1,791 to 3,433 s each on 16 vCPUs (AMD EPYC, Intel Xeon).", "HSE06 levels in VASP, 4 runs (104 atoms): 375 to 456 s each on 16 vCPUs (AMD EPYC, Intel Xeon).", "r²SCAN optical spectrum in VASP, 4 runs (104 atoms): 684 to 1,436 s each on 16 vCPUs (AMD EPYC)."]}